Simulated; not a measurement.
{"formula": "PmOI", "space_group": "P4/nmm", "property": "effective masses", "method": {"name": "r²SCAN+rVV10 without spin–orbit coupling or phonons, as the bare bands' conductivity masses, averaged over each edge's carriers at 300 K", "program": "Our DFT code and BoltzTraP2 26.3.1", "known_error": "We have no test with 4f electrons in the core, and in our tests against HSE06 with spin–orbit coupling, r²SCAN's mean masses were 8% off for the electrons of 12 semiconductors and 13% off for the holes of nine, which were mostly too light."}, "notes": ["A carrier's mass is the harmonic mean over directions.", "The distance to the next band is the least at one k-point, among the states within 0.1 eV of the edge.", "Spin–orbit coupling on its heavy atoms can change the masses markedly.", "Real 4f levels, which are left out, can lie within the gap, and then take the place of a band edge.", "Coordinates of k are in the reciprocal axes of the conventional cell.", "The remaining notes are on the crystal's structure and ground state.", "Pm is calculated as trivalent, with its 4f electrons held in the core, so their moment and levels are left out. Its PAW file is pslibrary's, regenerated with an added f projector that was set by agreement with VASP.", "The gap in r²SCAN+rVV10 is usually too narrow, but the 4f levels that are left out, above all Pr's and Tb's, can really lie inside a wide gap, and make the real one narrower still.", "With spin–orbit coupling a gap in r²SCAN+rVV10 is usually too narrow, so it needn't be nearer the real one than the gap without.", "The ground state's values with spin–orbit coupling are our DFT code's without it, plus the changes that VASP finds in r²SCAN, since our DFT code can't add it with our PAW files that hold 4f electrons in the core."], "caution": "The crystal's structure or ground state is in some doubt; see the notes after the results.", "values": {"electron_mass_mₑ": 1.3, "electron_masses_by_direction_mₑ": {"in the ab plane": 1.4, "along c": 1.1}, "electron_density_of_states_mass_mₑ": 4.6, "effective_density_of_conduction_states_at_300_K_per_cm3": 2.5e+20, "conduction_bottom_at": "near k = (0.38, 0.38, 0)", "distance_to_the_next_conduction_band_eV": 0.0, "hole_mass_mₑ": 0.84, "hole_masses_by_direction_mₑ": {"in the ab plane": 0.67, "along c": 1.7}, "hole_density_of_states_mass_mₑ": 4.1, "effective_density_of_valence_states_at_300_K_per_cm3": 2.1e+20, "valence_top_at": "near k = (0.17, 0, 0)", "distance_to_the_next_valence_band_eV": 0.0}, "structure": {"origin_choice": 2, "cell": {"a": 4.034, "c": 9.208}, "sites": [["Pm", "2c", 0.25, 0.25, 0.1249], ["O", "2a", 0.75, 0.25, 0], ["I", "2c", 0.25, 0.25, 0.6712]], "relaxed_in": "r²SCAN+rVV10", "starting_structure": "a calculated one from the Alexandria database"}, "ground_state": {"method": "r²SCAN+rVV10", "program": "our DFT code", "energy_above_hull_meV_per_atom": 0, "magnetic_order_without_4f_moments": "none"}, "notes_on_the_results": {"notes": ["The remaining notes are on the crystal's structure and ground state.", "The ground state's band edges weren't searched for again with spin–orbit coupling, so its gap with that may be too wide."]}, "run_times": {"this_property": ["Our DFT code, r²SCAN+rVV10 single point with band energies, 2 runs (6 atoms, 64 k-points): 11 s (bands at 2 k-points) and 15 s (bands at 50 k-points) on 4 vCPUs (Intel Xeon).", "Our DFT code, r²SCAN+rVV10 single point with band energies, 5 runs (6 atoms, 64 k-points): from 7 s (bands at 255 k-points) to 14 s (bands at 253 k-points) on 16 vCPUs (Intel Xeon), summing to 58 s.", "BoltzTraP2, band interpolation and Boltzmann transport (6 atoms, 6 bands, 789 irreducible k-points): 16 s on 4 vCPUs (AMD EPYC).", "Together these used 18 vCPU-minutes."]}}